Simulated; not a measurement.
{"formula": "Tm5Ir2", "space_group": "C2/c", "property": "Mössbauer parameters", "of": {"nucleus": "193Ir"}, "method": {"name": "r²SCAN", "program": "our DFT code", "known_error": "These runs use's own PAW data, which differ from the ground state's."}, "notes": ["Spin–orbit coupling is left out, which can move the gradients at and beside Ir. In our tests it moved some heavy elements' by next to nothing, and Bi's in Bi₂Se₃ by over half.", "The remaining notes are on the crystal's structure and ground state.", "Tm is calculated as trivalent, with its 4f electrons held in the core, so their moment and levels are left out. Its PAW file is pslibrary's, regenerated with an added f projector that was set by agreement with VASP.", "The ground state's values with spin–orbit coupling are our DFT code's without it, plus the changes that VASP finds in r²SCAN, since our DFT code can't add it with our PAW files that hold 4f electrons in the core."], "structure": {"cell": {"a": 15.308, "b": 6.412, "c": 7.083, "beta": 96.87}, "sites": [["Tm", "4e", 0, 0.0698, 0.25], ["Tm", "8f", 0.0913, 0.3793, 0.918], ["Tm", "8f", 0.2205, 0.0648, 0.3191], ["Ir", "8f", 0.109, 0.2191, 0.572]], "relaxed_in": "r²SCAN", "starting_structure": "a calculated one from the Materials Project"}, "values": {"sites": {"Ir": {"isomer_shift_mm_per_s": 2.78, "quadrupole_splitting_mm_per_s": 3.25, "Vzz_1e21_V_per_m2": 20.4, "asymmetry": 0.46, "Vzz_axis": "towards a neighbouring Tm"}}}, "ground_state": {"method": "r²SCAN", "program": "our DFT code", "energy_above_hull_meV_per_atom": null, "magnetic_order_without_4f_moments": "none"}, "notes_on_the_results": {"notes": ["The parameters are for atoms at rest. Velocities are for the γ ray of 73 keV. The splitting has the sign of eQVzz, for the ground level's tabulated quadrupole moment Q of +751 mb (Stone, IAEA, INDC(NDS)-0833, 2021).", "By Löwdin's projections in our DFT code, Ir's d orbitals hold 8.13 electrons, and dxy + dx²−y² − (dxz + dyz)/2 − dz² is +0.01, with z along the axis of Vzz. These counts move charge from anions to cations, so they compare only between sites with like neighbours, and to about 0.03 electron. A positive imbalance makes Vzz more positive, but uneven p orbitals, which aren't counted, often outweigh it.", "The isomer shift is against Ir metal, from the density at the nucleus by a straight line that is fitted to the measured shifts of 7 sites. So few sites make the known error itself unsure, and five of them are complex ions, which we calculated in salts of our own choice. Any hyperfine field from the 4f moments of Tm is left out.", "The remaining notes are on the crystal's structure and ground state.", "We don't give the energy above the hull, which is in doubt."]}, "run_times": {"this_property": ["Our DFT code, r²SCAN single point with electric field gradients (14 atoms, 576 k-points): 70 s on 16 vCPUs (Intel Xeon).", "Our DFT code, r²SCAN single point with electric field gradients on a coarser k-mesh as a check (14 atoms, 288 k-points): 1.9 min on 4 vCPUs (Intel Xeon).", "Our DFT code, r²SCAN single point (14 atoms, 288 k-points): 32 s on 16 vCPUs (AMD EPYC).", "Together these used 35 vCPU-minutes."]}}